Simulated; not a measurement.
{"formula": "AgCuCdSnSe4", "space_group": "I-4", "property": "surface energy and work function", "of": {"face": "(1 1 0)", "terminations": ["CuSnSe2, with Se at 1.96 Å beneath it as cut", "Se, with AgCd at 0.10 Å beneath it as cut"]}, "method": {"name": "r²SCAN+rVV10 on a slab", "program": "dft", "known_error": "In our r²SCAN tests, work functions were 0.2 eV too low on average and up to 0.7 (37 faces of 16 crystals), and five elements' mean surface energies within 21% of measurement; compounds' are untested."}, "notes": ["The surface stress is rough: in our test on one face of a metal, it went from 0.8 to 1.9 N/m with the mesh and the thickness.", "The cut breaks 2.0 Ag–Se (2.62 Å), 2.0 Cd–Se (2.64 Å), 2.0 Cu–Se (2.42 Å) and 2.0 Sn–Se (2.58 Å) bonds per nm², for the two new faces together.", "The slab's two sides differ, so its energy and stress are their means, and any pair of numbers is in the order of the terminations.", "The slab is bare and stoichiometric. A learned potential (PET-OMat) chose its cut and starting positions, from which r²SCAN+rVV10 relaxed it, with its middle held. A reconstruction may have been missed, and no other thickness was tried.", "The values leave out spin–orbit coupling.", "The remaining notes are on the crystal's structure and ground state.", "r²SCAN+rVV10 puts Cu's and Ag's filled d levels too high, so such a compound's gap is typically 0.6 to 1.1 eV too narrow, and can close."], "caution": "Some of these results are doubtful; see the notes after them.", "structure": {"cell": {"a": 5.824, "c": 12.162}, "sites": [["Ag", "2a", 0, 0, 0], ["Cu", "2c", 0, 0.5, 0.25], ["Cd", "2b", 0, 0, 0.5], ["Sn", "2d", 0, 0.5, 0.75], ["Se", "8g", 0.2362, 0.2599, 0.1341]], "relaxed_in": "r²SCAN+rVV10", "starting_structure": "a calculated one from the Open Quantum Materials Database", "slab": {"atoms": 24, "thickness_A": 12.4, "surface_cell": {"a": 7.34, "b": 7.34, "gamma": 111.8}}}, "values": {"mean_surface_energy_J_per_m2": 0.53, "work_function_eV": [4.97, 5.58], "mean_tensile_surface_stress_averaged_over_directions_N_per_m": 0.3, "outer_atoms_move_out_from_slab_middle_A": [{"Se": {"least": 0.1, "greatest": 0.4}, "Cu": -0.56, "Sn": -0.88}, {"Se": -0.14}]}, "ground_state": {"method": "r²SCAN+rVV10", "program": "dft", "energy_above_hull_meV_per_atom": 24, "magnetic_order": "none"}, "notes_on_the_results": {"notes": ["Relaxing moves Sn atoms by up to 1.1 Å, so the values are of a face that has rearranged, and may no longer end as it was cut."]}, "run_times": {"this_property": ["The learned potential PET-OMat, first guess at the structure, which DFT may not use (8 atoms): 9 s on 4 vCPUs (AMD EPYC).", "The learned potential PET-OMat, screening and relaxations of candidate slabs, 3 runs (at most 112 atoms): from 82 s (1 face) to 6.7 min (14 faces) on 16 vCPUs, summing to 9.8 min.", "r²SCAN+rVV10 relaxation in a fixed cell, 5 runs (cell with vacuum): from 2.3 min (24 atoms, 35 k-points, 7 steps) to 10 min (48 atoms, 28 k-points, 12 steps) on 16 vCPUs (AMD EPYC), summing to 25 min.", "r²SCAN+rVV10 single point, 10 runs: from 33 s (8 atoms, 1,024 k-points) to 4.5 min (48 atoms, 50 k-points, cell with vacuum) on 16 vCPUs (AMD EPYC), summing to 22 min.", "r²SCAN+rVV10 single point with band energies, 2 runs (cell with vacuum): 3.2 min (24 atoms, 80 k-points, bands at 29 k-points) and 4.5 min (48 atoms, 40 k-points, bands at 17 k-points) on 16 vCPUs (AMD EPYC).", "Together these used 17 vCPU-hours.", "These runs were for 5 cuts of its faces together."]}}